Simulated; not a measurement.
{"formula": "ZrNI", "space_group": "Pmmn", "property": "band gap", "method": {"name": "HSE06, without phonons or spin–orbit coupling, but for the values that name the coupling", "program": "dft", "known_error": "In our tests on 150 semiconductors to which it gave 1 to 4 eV, HSE06 missed the measured gap by 0.3 eV on average, and was up to about 1 eV too narrow in ionic ones."}, "notes": ["The change that spin–orbit coupling makes to the gap is from HSE06 made self-consistent with it.", "In our tests on 16 gaps under 4 eV, HSE06 with the coupling was 0.2 eV narrower than measured on average, and it can be 1 eV narrower in an ionic crystal."], "structure": {"origin_choice": 2, "cell": {"a": 3.746, "b": 4.1, "c": 9.475}, "sites": [["Zr", "2a", 0.25, 0.25, 0.0902], ["N", "2b", 0.25, 0.75, 0.0246], ["I", "2b", 0.25, 0.75, 0.6668]], "relaxed_in": "r²SCAN+rVV10", "starting_structure": "a calculated one from the Materials Project"}, "values": {"band_gap_eV": 2.19, "gap_type": "direct", "valence_top_at": "Γ", "conduction_bottom_at": "Γ", "least_direct_gap_eV": 2.19, "band_gap_with_spin_orbit_eV": 2.02, "least_direct_gap_with_spin_orbit_eV": 2.02}, "ground_state": {"method": "r²SCAN+rVV10", "program": "dft", "energy_above_hull_meV_per_atom": 0, "band_gap_eV": 1.66, "band_gap_with_spin_orbit_eV": 1.5, "magnetic_order": "none"}, "run_times": {"this_property": ["HSE06 single point with band energies (6 atoms, 64 k-points, bands at 1 k-point): 18 s on 16 vCPUs (AMD EPYC).", "HSE06 single point (6 atoms, 24 k-points): 7 s on 16 vCPUs (AMD EPYC).", "HSE06+SOC single point (6 atoms, 24 k-points): 25 s on 16 vCPUs (AMD EPYC).", "Together these used 13 vCPU-minutes."]}}